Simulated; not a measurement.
{"formula": "Ti3Pd2Al", "space_group": "Cmmm", "property": "plasma frequency and Fermi velocity", "method": {"name": "r²SCAN", "program": "The DFT code and BoltzTraP2 26.3.1", "known_error": "In our tests on 28 metals, its plasma frequencies missed the measured ones by 13% in the median and were mostly too high, most of all in the magnets Fe and FeSn, at 1.7 and 2.6 times the measured."}, "notes": ["BoltzTraP2 interpolated the bands from 484 irreducible k-points. The sums over the Fermi surface are at 300 K, without spin–orbit coupling. The plasma frequency is Drude's, unscreened. All electrons are taken to have one mean free path λ, which isn't calculated. Correlations that make electrons heavier are left out.", "These are the figures of the magnetic order that is given, and can change much with that order.", "The remaining notes are on the crystal's structure and ground state.", "r²SCAN can give a metal moments that are too large, or that the real one lacks, and can choose the wrong order."], "structure": {"cell": {"a": 3.903, "b": 11.817, "c": 4.064}, "sites": [["Ti", "2a", 0, 0, 0], ["Ti", "4i", 0, 0.3313, 0], ["Pd", "4j", 0, 0.1625, 0.5], ["Al", "2c", 0.5, 0, 0.5]], "relaxed_in": "r²SCAN", "starting_structure": "a calculated one from the Alexandria database"}, "values": {"plasma_frequency_eV": 4.49, "rms_fermi_velocity_1e5_m_per_s": 4.03, "resistivity_times_mean_free_path_1e-16_ohm_m2": 10.2, "lowest_plasma_frequency_eV": 3.85, "highest_plasma_frequency_eV": 5.04, "resistivity_times_mean_free_path_along_best_axis_1e-16_ohm_m2": 7.74, "resistivity_times_mean_free_path_along_worst_axis_1e-16_ohm_m2": 15.5}, "ground_state": {"method": "r²SCAN", "program": "dft", "energy_above_hull_meV_per_atom": 41, "magnetic_order": "antiferromagnetic"}, "notes_on_the_results": {"notes": ["The plasma frequency is 5.04 eV along a, 4.51 along b and 3.85 along c, with a root mean square of 4.49. On their own k-mesh, these sums have 0.74 states per eV and atom at the Fermi level.", "The resistivity times λ is 7.74 × 10⁻¹⁶ Ω m² along a, 10.0 along b and 15.5 along c, with a harmonic mean of 10.2."]}, "run_times": {"this_property": ["r²SCAN single point with band energies, 5 runs (12 atoms, 450 k-points, spin-polarised): from 30 s (bands at 81 k-points) to 50 s (bands at 320 k-points) on 16 vCPUs (AMD EPYC), summing to 3.5 min.", "BoltzTraP2, band interpolation and Boltzmann transport, 3 runs (12 atoms, 16 bands): from 6 s (81 irreducible k-points) to 8 s (484 irreducible k-points) on 4 vCPUs (AMD EPYC), summing to 20 s.", "Together these used 58 vCPU-minutes."]}}